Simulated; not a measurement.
{"formula": "NaCrP2O7", "space_group": "P2_1/c", "property": "altermagnetism and spin splitting", "method": {"name": "r²SCAN+U (U = 1 eV on Cr)", "program": "dft", "known_error": "Its classing of a given order agreed with a second analysis for all 137 antiferromagnets in our tests, and r²SCAN overstated the largest splitting by 40% in the one metal that we set against photoemission (Yang et al., arXiv:2405.12575)."}, "notes": ["These values belong to the calculated collinear order, which may well not be the real one, and another order would have others.", "The remaining notes are on the crystal's structure and ground state.", "In our tests on oxides, the gap in r²SCAN with a U missed measured ones by 0.5 eV on average, and was about as often too wide as too narrow.", "r²SCAN+U can choose the wrong magnetic order, or give one to a crystal that really has none."], "caution": "Some of these results are doubtful; see the notes after them.", "structure": {"cell": {"a": 7.301, "b": 7.819, "c": 9.499, "beta": 111.74}, "sites": [["Na", "4e", 0.2095, 0.0223, 0.2063], ["Cr", "4e", 0.2412, 0.007, 0.7526], ["P", "4e", 0.1725, 0.7109, 0.9558], ["P", "4e", 0.4253, 0.2457, 0.0444], ["O", "4e", 0.0321, 0.5847, 0.8499], ["O", "4e", 0.1379, 0.6038, 0.4007], ["O", "4e", 0.191, 0.7029, 0.1202], ["O", "4e", 0.3087, 0.2156, 0.8772], ["O", "4e", 0.3145, 0.1334, 0.6064], ["O", "4e", 0.3772, 0.6525, 0.9414], ["O", "4e", 0.4877, 0.0823, 0.1378]], "relaxed_in": "r²SCAN+U (U = 1 eV on Cr)", "starting_structure": "a calculated one from the Materials Project"}, "values": {"is_altermagnet": true, "largest_spin_moment_within_a_sphere_μB": 2.41, "wave_type": "d", "mean_splitting_in_the_top_1_eV_of_filled_states_eV": 0.01, "mean_splitting_in_the_bottom_1_eV_of_empty_states_eV": 0.011, "largest_splitting_in_those_filled_states_eV": 0.071, "is_clearly_below_other_sorts_of_order": false, "best_other_order_less_best_altermagnet_meV_per_magnetic_atom": 0.1}, "ground_state": {"method": "r²SCAN+U", "program": "dft", "energy_above_hull_meV_per_atom": 0, "magnetic_order": "antiferromagnetic", "kind_of_order_is_decided_in_this_method": false}, "notes_on_the_results": {"notes": ["In the calculated order, spins are parallel out to 4.82 Å, and opposed in all of the Cr–Cr pairs at 5.25 Å and in all at 5.45 Å. The real crystal's pattern can be another.", "It is an altermagnet, of d-wave type. No translation or inversion takes one spin's atoms to the other's, but a twofold screw rotation does. So the two spins' bands are split, with a sign that changes across two surfaces through Γ. Of the orders that were searched, the best that isn't an altermagnet lies within 0.5 meV per Cr of it, which is too close to rank. That compares the best order of each sort on the structure and k-points of the search's rougher runs, and so leaves out what each gains by relaxing. An order that alternates from cell to cell is no altermagnet. For each of the 7 distinct ways to double the cell, the one that is most like this order was also run, with no atom moved from this order's own relaxed structure. The lowest of those, which alternates across the (001) planes, lies within 0.5 meV per Cr of it, which is too close to rank. The energy that is given for the best other order counts the lowest of the doubled cells too.", "The splittings leave out spin–orbit coupling, and are between each band and the same band of the other spin at its k-point. A mean splitting is over a mesh of 251 k-points that is skewed to keep off the planes where symmetry allows no splitting. The largest splitting found in the top 1 eV of the filled states is 0.071 eV, between −0.32 and −0.25 eV from the valence top, at a point near k = (0.12, 0.2, −0.29). Bands are paired in order of energy, which understates a splitting where they cross. Here k is in the reciprocal axes of the conventional cell.", "The remaining notes are on the crystal's structure and ground state.", "The magnetic order is undecided, since the lowest states are too close to rank with confidence.", "The gap depends on the order: in r²SCAN+U and on the same k-points, another state, with a net moment of 1.5 μB per formula unit, has a gap that is 0.33 eV narrower."]}, "run_times": {"this_property": ["r²SCAN+U single point with band energies (44 atoms, 80 k-points, bands at 125 k-points, spin-polarised): 1.7 min on 16 vCPUs (AMD EPYC).", "r²SCAN+U single point, 8 runs (spin-polarised): from 37 s (44 atoms, 48 k-points) to 99 s (88 atoms, 24 k-points) on 16 vCPUs (AMD EPYC), summing to 8.4 min.", "Together these used 2.7 vCPU-hours."]}}